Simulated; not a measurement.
{"material": "amorphous Si₇₈La₂₂ oxynitride with 16% N", "nominal_atomic_percent": {"La": 8.0, "N": 10.18, "O": 53.45, "Si": 28.36}, "how_its_cells_were_made": "The learned potential PET-MAD-S 1.6 cooled 6 melts of about 99 atoms (starting temperature 3700 to 4300 K) at 81 to 94 K/ps, with its pressure corrected to DFT's, to 45% of their starting temperature, and then to 300 K in a few ps. VASP, in r²SCAN+rVV10 without spin, then relaxed each glass's atoms and volume at 0 K. Springs kept the hot anions from pairing. So fast a quench leaves more disorder than a real glass has, and the composition may really crystallise or unmix.", "cell": "Number 1 of 6. One cell's values scatter about the glass's.", "atoms_in_the_cell": {"La": 8, "N": 10, "O": 53, "Si": 28}, "structure": {"method": "A learned potential's quench, last relaxed in r²SCAN+rVV10 by our DFT code.", "cubic_cell_side_angstrom": 11.102, "positions_angstrom": {"La": [[3.65, 1.69, 7.41], [4.31, 9.48, 5.83], [6.49, 6.31, 6.84], [7.31, 0.75, 9.99], [2.51, 9.08, 9.17], [3.54, 1.68, 0.73], [0.34, 1.43, 3.36], [10.68, 5.67, 3.88]], "N": [[3.4, 8.74, 1.94], [4.54, 8.27, 10.52], [8.33, 6.87, 5.11], [1.6, 4.43, 3.93], [7.66, 4.3, 7.55], [8.96, 8.9, 6.79], [10.36, 2.65, 5.47], [0.49, 7.97, 7.78], [10.7, 4.04, 7.92], [6.13, 5.47, 4.59]], "O": [[4.23, 4.17, 3.01], [10.43, 10.72, 1.72], [4.96, 0.87, 5.65], [2.02, 8.37, 5.37], [8.25, 6.21, 2.63], [0.65, 5.07, 10.38], [5.99, 1.38, 0.97], [2.29, 4.14, 1.21], [7.57, 4.29, 1.14], [0.86, 10.44, 4.21], [8.97, 6.36, 0.12], [5.5, 10.06, 1.44], [0.34, 10.98, 10.08], [7.2, 8.26, 10.81], [7.17, 10.64, 5.83], [9.17, 6.42, 7.92], [10.24, 4.76, 1.85], [2.65, 2.18, 2.87], [1.15, 9.17, 0.52], [6.01, 1.92, 8.1], [9.22, 1.91, 3.27], [3.16, 7.62, 7.4], [5.62, 7.18, 1.66], [4.93, 3.88, 0.11], [7.92, 10.78, 1.58], [0.95, 8.0, 2.94], [9.53, 8.39, 9.54], [3.15, 5.39, 10.1], [10.68, 8.05, 4.93], [3.77, 4.81, 5.56], [3.25, 10.64, 7.67], [5.3, 8.71, 3.95], [9.29, 4.4, 9.81], [3.3, 2.74, 9.59], [6.99, 3.32, 9.95], [0.22, 2.51, 10.19], [5.09, 4.35, 8.48], [1.44, 0.73, 1.21], [0.52, 1.49, 7.81], [6.24, 5.91, 10.52], [3.49, 10.65, 10.89], [7.25, 10.28, 8.54], [8.93, 9.39, 3.72], [7.47, 2.11, 5.28], [1.82, 6.71, 0.88], [8.6, 4.33, 4.32], [9.31, 1.17, 9.17], [6.18, 8.56, 6.95], [6.31, 0.5, 3.52], [1.77, 3.28, 6.44], [1.37, 5.91, 6.11], [3.83, 6.62, 3.58], [9.33, 8.61, 1.14]], "Si": [[4.62, 7.84, 2.81], [8.83, 5.33, 1.36], [9.13, 4.79, 8.19], [1.68, 7.42, 6.74], [6.52, 3.41, 8.37], [4.09, 4.12, 9.79], [0.86, 8.88, 4.34], [6.41, 0.19, 1.97], [9.92, 7.94, 7.98], [8.77, 7.91, 10.89], [6.49, 4.39, 11.08], [7.43, 9.64, 7.1], [8.88, 2.7, 4.63], [10.85, 3.97, 9.66], [7.68, 5.72, 4.09], [1.97, 5.32, 0.13], [6.49, 0.83, 5.1], [0.14, 2.84, 6.85], [9.1, 9.83, 2.16], [9.07, 8.37, 5.1], [2.15, 4.6, 5.51], [1.87, 8.15, 1.6], [0.55, 10.69, 0.59], [2.66, 3.78, 2.8], [5.83, 7.4, 0.03], [4.58, 5.27, 4.15], [10.88, 1.22, 9.27], [4.25, 9.46, 0.58]]}}, "density": {"method": "The volume that VASP's r²SCAN+rVV10 gave after the learned potential's quench.", "known_error": "It was 4% from the measured density (root mean square) in 45 oxide glasses and dense films.", "g_per_cm3": 3.5}, "thermal_conductivity": {"method": "Calculated by the harmonic theory of Allen and Feldman, in r²SCAN+rVV10 without spin, by our plane-wave PAW DFT code. That relaxed the cell's atoms again at its volume, to 0.003 eV/Å, and found its force constants by perturbation theory, at 500 eV and Γ. They were interpolated to 4×4×4 wavevectors, with the long-ranged forces of the Born charges. A mode's diffusivity sums its couplings to the others by the heat flux, and we gave that sum's delta function a Gaussian's standard deviation of 1.5 meV, which is four spacings of the lower half of the modes. The modes have Bose–Einstein statistics, and the structure is frozen at every temperature. Anharmonicity, the long free paths of sound waves, any electrons' heat and a film's interfaces are left out.", "known_error": "It usually reads low, and it failed its check on films. For about 55 bulk oxide glasses at room temperature, it gave a median 0.8 of the measured value, and 0.65 to 1.1 for eight in ten. About a quarter of those were measured as diffusivities, which we multiplied by our own heat capacities. For 19 oxide and nitride films the median was 0.8 too, but that range was 0.5 to 1.6, and it predicted the changes between one laboratory's films no better than assuming none. In–Zn and In–Ga–Zn oxides read 0.45 to 0.75, and no oxide of Hf or Zr could be checked. Other temperatures are nearly unchecked, and the cold values can be much lower still, as Si₃N₄'s was at 100 K.", "at_300_k_w_per_m_k": 0.758, "along_x_y_and_z_at_300_k_w_per_m_k": [0.795, 0.7, 0.78], "by_temperature_w_per_m_k": {"100 K": 0.369, "150 K": 0.515, "200 K": 0.621, "250 K": 0.699, "300 K": 0.758, "400 K": 0.84, "500 K": 0.891, "600 K": 0.924}}, "dielectric_response": {"method": "Perturbation theory in r²SCAN+rVV10 by our DFT code, on a shifted 2×2×2 mesh, with the ions' part from the harmonic modes at Γ. One soft mode can dominate that part in a cell.", "known_error": "These weren't themselves checked against measurements. In 356 oxide cells both constants were a median 2% above those of a method in VASP, whose static constant erred by about 25% against measured oxides. That one was 1.6 to 1.8 times too high for five of nine films with much La or Zr, and only 0.4 to 0.6 of the four highest measured constants, those of Nb₂O₅, SrTa₂O₆, LaLuO₃ and a bismuth borate.", "electronic_dielectric_constant": 2.94, "static_dielectric_constant": 9.05, "mean_born_charges_e": {"La": 3.89, "N": -2.2, "O": -1.89, "Si": 3.26}}, "run_times": ["r²SCAN+rVV10 relaxation, perturbation theory with a field and Allen–Feldman sums in our DFT code (99 atoms): 410 s on 16 vCPUs (AMD EPYC)."]}